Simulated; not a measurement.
{"fragment": "SiH3SiH2", "formula": "Si2H5", "covered_by": "(CH3)3CN*, 5 in the cell, or 3.0 a nm²", "face": "Mo(321)", "about": "Part of a network of reactions for the thermal atomic layer deposition of Mo on itself. The slab was cut from the crystal at rev-vdW-DF2's lattice (a = 3.149 Å), and is 8.2 Å thick, with its lowest 45% of atoms held. It has narrow (110) terraces, between close-packed steps. In rev-vdW-DF2's tests of this slab with Cl, CO and an adatom, a finer k-mesh than the energies' moved an energy of adsorption by up to 0.02 eV (0.9%), a wider cell (where the site was the same) by 0.010 eV (0.5%), and more held layers by 0.007 eV (0.4%), where the percentages are of those energies' mean size.", "method": "Plane-wave PAW DFT in our DFT code. rev-vdW-DF2 made the structures and vibrations, from starts that learned potentials proposed, and r²SCAN+rVV10, optB88-vdW and RPBE are single points on those structures. optB88-vdW is close kin to rev-vdW-DF2, so their agreement shows little. RPBE has no dispersion, so it binds large fragments too weakly, to the slab and to each other. A star marks what is adsorbed. Energies are electronic, with no zero-point energy unless they say so. PET-MAD ran with D3 dispersion. The slab is Mo99, with its lowest 45 atoms held, in a cell of 1.67 nm² by 27.5 Å, with a dipole correction. Its k-mesh is 2×2 shifted for structures and 2×2 shifted for energies, which are extrapolated from a Gaussian smearing of 0.2 eV. Each energy had a search for lower electronic states. rev-vdW-DF2's also tested for a magnet, and the other methods have spin only where it found one. In a bond or a structure the slab's atoms are marked (s) and the layer's (l), and z is from the slab's highest atom under the layer alone. Atoms count as bonded within 1.22 times the sum of their covalent radii plus 0.1 Å, and hollows of different stacking aren't told apart. The layer's copies are spectators, and whatever the equation names is added to them. Every structure has that same count, which stay whole on the slab but are arranged anew, and its energy is taken against the layer alone, as its own search arranged it, which needn't be the lowest way. What is added can squeeze the spectators into the rest of a small cell, which can cost more than on a wide face at this coverage. Only a metal atom that is added, bare or in a complex, may bond to spectators, and not if one of its ligands is their like. Any other bond to one counts as another species, and so as another step. Whether such a layer would form, or last at a process's temperature, isn't tested here.", "the_layer_alone_in_rev-vdW-DF2": {"copies_by_their_bonds": {"N to 3 Mo": 4, "N to 2 Mo": 1}}, "known_errors": ["Against 9 binding energies of H, O and small molecules on Ru, Rh and Ir, derived from measurements, the mean absolute error was 0.33 eV (29% of the mean size) in rev-vdW-DF2, 0.49 (43%) in r²SCAN+rVV10, 0.33 (29%) in optB88-vdW and 0.29 (25%) in RPBE. In rev-vdW-DF2, all of them were too strong. RPBE's error is mostly that of NH₃ and two alkanes, which it binds too weakly or not at all. In rev-vdW-DF2, 7 differences between them of over 0.2 eV (0.61 on average) were 25% off, and 100% had the right sign. So rev-vdW-DF2 missed our pass mark (0.2 eV and 25%, with differences under 50% off and 85% right in sign). Trends between faces are barely tested. No measured case had a halogen, a precursor or a large ligand, or was on Mo or a compound.", "That check is of clean faces. Among spectators only two values were checked, water's binding among O on Ru and CO's barrier to burning among O on Rh (with 0.44 of a layer, against the measured 0.5), and the mean absolute error was 0.18 eV (20% of the mean size) in rev-vdW-DF2, 0.33 (37%) in r²SCAN+rVV10, 0.18 (21%) in optB88-vdW and 0.27 (30%) in RPBE. These are too few for a pass.", "A lower arrangement may exist. A fragment that is no step's reactant has seldom had such a start.", "Of 161 random states and tops on covered faces, a search twice as long from another seed found one lower by over 0.1 eV for 29 (18%), by 1.12 eV at most, and only a higher one for 25. It found one for 1 of the 2 that had none.", "In 14 random cases with no spin in the narrower cells, VASP's r²SCAN+rVV10 gave the saddles' heights over their two ends within 0.008 eV of this program's on average (1.0% of their mean size), and 0.04 eV at worst."], "search": "The learned potential PET-MAD relaxed 65 starts, and then 32 changes to the lowest. Some were set aside, as it broke up (36 starts). Another learned potential relaxed the lowest again. DFT relaxed 4 of the proposed structures.", "outcome": "No minimum was found in which it and the layer both stay whole, with no bond between them that would count as another species. In rev-vdW-DF2 the lowest of the starts that broke gave SiH3SiH* + H*.", "run_times": ["a search for a fragment's layers with the learned potential PET-MAD (225 atoms): 6,111 s on 16 vCPUs (AMD EPYC).", "anneals by molecular dynamics, and relaxations with a learned potential, and not DFT (169 atoms): 160 s on one shared H100.", "relaxations with a learned potential, and not DFT, 2 runs (169 to 176 atoms): 2 to 3 s each on one shared H100.", "rev-vdW-DF2 relaxation of a slab in our DFT code, 8 runs (169 to 176 atoms): 235 to 3,422 s each on 16 vCPUs (AMD EPYC, Intel Xeon).", "rev-vdW-DF2 single point on a slab in our DFT code, with a search for lower electronic states, 2 runs (169 atoms): 89 to 1,796 s each on 16 vCPUs (AMD EPYC, Intel Xeon).", "a search for a fragment's poses with the learned potential PET-MAD (106 atoms): 307 s on 16 vCPUs (Intel Xeon).", "a search for a fragment's poses among spectators with the learned potential PET-MAD (176 atoms): 1,094 s on 16 vCPUs (Intel Xeon).", "r²SCAN+rVV10 single point on a slab in our DFT code, with a search for lower electronic states (169 atoms): 481 s on 16 vCPUs (Intel Xeon).", "optB88-vdW single point on a slab in our DFT code, with a search for lower electronic states (169 atoms): 103 s on 16 vCPUs (AMD EPYC).", "RPBE single point on a slab in our DFT code, with a search for lower electronic states (169 atoms): 87 s on 16 vCPUs (Intel Xeon)."]}